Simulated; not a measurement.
{"formula": "MgSc2Br6", "space_group": "C2/m", "property": "a calculation that gave no result", "of": {"calculation": "a fit to the energies of spin orders", "settings": {"transition": "Néel"}}, "method": {"name": "a fit to the energies of spin orders, for the crystal as relaxed in r²SCAN+rVV10", "program": "The DFT code for the ground state"}, "notes": ["The remaining notes are on the crystal's structure and ground state.", "Without a U, the gap in r²SCAN+rVV10 of a compound with moments on an open d shell can be several times too narrow.", "r²SCAN+rVV10 can choose the wrong magnetic order, or give one to a crystal that really has none."], "caution": "The crystal's structure or ground state is in some doubt; see the notes after the results.", "structure": {"cell": {"a": 14.5, "b": 3.752, "c": 9.26, "beta": 108.41}, "sites": [["Mg", "2a", 0, 0, 0], ["Sc", "4i", 0.317, 0, 0.639], ["Br", "4i", 0.0367, 0, 0.3028], ["Br", "4i", 0.3172, 0, 0.3462], ["Br", "4i", 0.3654, 0, 0.9616]], "relaxed_in": "r²SCAN+rVV10", "starting_structure": "a calculated one from the Alexandria database"}, "ground_state": {"method": "r²SCAN+rVV10", "program": "dft", "energy_above_hull_meV_per_atom": 9, "magnetic_order": "antiferromagnetic", "kind_of_order_is_decided_in_this_method": false}, "notes_on_the_results": {"notes": ["The calculation in r²SCAN+rVV10 gave no ordering temperature. The couplings were to be fitted to the energies of collinear orders. 13 runs were made, in cells of up to 18 atoms, of which 5 are left out, for moments that changed their sizes or directions. The k-meshes have 48 to 96 points. That leaves too few to fix the couplings, so there are no values. Spins that turn over or change size with their order don't follow a Heisenberg model.", "The remaining notes are on the crystal's structure and ground state.", "The magnetic order is undecided, since the lowest states are too close to rank with confidence."]}, "run_times": {"this_calculation": ["r²SCAN+rVV10 single point, 18 runs (spin-polarised): from 5 s to 20 s (both of those: 18 atoms, 48 k-points) on 16 vCPUs, summing to 3.6 min."]}}